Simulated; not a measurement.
{"fragment": "CH3CH", "formula": "C2H4", "face": "Ru(0001)", "about": "Part of a network of reactions for the thermal atomic layer deposition of Ru on itself. The slab was cut from the crystal at rev-vdW-DF2's lattice (a = 2.711, c = 4.276 Å), and is 6.4 Å thick, with its lowest 50% of atoms held. In rev-vdW-DF2's tests of this slab with Cl, CO and an adatom, a finer k-mesh than the energies' moved an energy of adsorption by up to 0.01 eV (0.5%), a wider cell (where the site was the same) by 0.01 eV (0.6%), and more held layers by 0.07 eV (3.3%), where the percentages are of those energies' mean size.", "method": "Plane-wave PAW DFT. rev-vdW-DF2 made the structures and vibrations, from starts that learned potentials proposed, and r²SCAN+rVV10, optB88-vdW and RPBE are single points on those structures. optB88-vdW is close kin to rev-vdW-DF2, so their agreement shows little, and RPBE has no dispersion, so it binds large fragments too weakly. A star marks what is adsorbed. Each fragment is alone in its cell on a clean face, where a film that grows is crowded and rough. Energies are electronic, with no zero-point energy unless they say so. The slab is Ru64, with its lowest 32 atoms held, in a cell of 1.02 nm² by 22.5 Å, with a dipole correction. Its k-mesh is 2×2 shifted for structures and 3×3 shifted for energies, which are extrapolated from a Gaussian smearing of 0.2 eV. Each energy had a search for lower electronic states. rev-vdW-DF2's also tested for a magnet, and the other methods have spin only where it found one. Free molecules and solids were relaxed in rev-vdW-DF2 too, in cells and meshes of their own, and each method has one cutoff for them and the slab. Atoms count as bonded within 1.22 times the sum of their covalent radii plus 0.1 Å, and hollows of different stacking aren't told apart. Wavenumbers are with the slab held still, so by the reduced mass the stretch of a bond to one of its atoms is too low, by up to about half where that atom is much the lighter.", "search": "The learned potential PET-MAD relaxed 40 starts, which were made by docking it at random sites. It then tried 16 changes to the lowest. Another learned potential relaxed 96 more starts. DFT relaxed 3 of the proposed structures.", "known_errors": ["Against 9 binding energies of H, O and small molecules on Ru, Rh and Ir, derived from measurements, the mean absolute error was 0.33 eV (29% of the mean size) in rev-vdW-DF2, 0.49 (43%) in r²SCAN+rVV10, 0.33 (29%) in optB88-vdW and 0.29 (25%) in RPBE. In rev-vdW-DF2, all of them were too strong. RPBE's error is mostly that of NH₃ and two alkanes, which it binds too weakly or not at all. In rev-vdW-DF2, 7 differences between them of over 0.2 eV (0.61 on average) were 25% off, and 100% had the right sign. So rev-vdW-DF2 missed our pass mark (0.2 eV and 25%, with differences under 50% off and 85% right in sign). Trends between faces are barely tested. No measured case had a halogen, a precursor or a large ligand, or was on Mo or a compound.", "A random 75 early fragments were searched again, about three times as hard and from another seed. In rev-vdW-DF2 that found a state over 0.1 eV lower (3% of a mean formation energy) in 6 of them, by at most 0.8 eV. The larger ones among them had had about 50 to 65 starts on PET-MAD, where later ones have 112."], "first_starts_that_became_something_else_on_PET-MAD": {"CH3C* + H*": 1}, "formation_energy_eV": {"reaction": "2 CH4(g) → CH3CH* + 2 H2(g)", "rev-vdW-DF2": 0.91, "r²SCAN+rVV10": 0.95, "optB88-vdW": 1.0, "RPBE": 1.72, "range": "0.81 eV, 71% of their mean size (0.09 eV without RPBE)", "signs": "agree"}, "in_rev-vdW-DF2": {"bonded": "C to 3 Ru; H to 1 Ru", "bonds_to_the_slab_Å": {"C1–Ru(s)": [2.08, 2.08, 2.17], "H2–Ru(s)": [1.75]}, "own_bonds_Å": {"C1–H2": 1.26, "C1–C3": 1.52, "C3–H4": 1.1, "C3–H5": 1.1, "C3–H6": 1.1}, "bader_charge_e": -0.37, "bader_charges_e": {"C1": -0.45, "H2": -0.03, "C3": 0.04, "H4": 0.02, "H5": 0.02, "H6": 0.02}, "work_function_eV": {"clean": 5.3, "with_it": 4.87}, "d_band_centre_of_the_bonded_atoms_when_clean_eV": -1.46, "largest_move_of_a_slab_atom_Å": 0.1, "wavenumbers_cm-1": "115 131 165 280 339 426 556 954 978 1000 1331 1407 1410 1411 1790 2906 2966 3008", "poses_and_their_eV_above_it_on_the_structures_mesh": [["C to 3 Ru; H to 1 Ru", 0.0], ["C to 3 Ru; H to 1 Ru", 0.11], ["C to 3 Ru; H to 1 Ru (×2); C to 1 Ru", 0.14]], "structure_Å": "C1 0.00 0.00 1.43; H2 -1.06 -0.61 1.72; C3 0.44 0.25 2.87; H4 0.56 -0.70 3.41; H5 1.39 0.79 2.89; H6 -0.31 0.85 3.41; Ru(s) -1.44 -0.82 0.03; Ru(s) -0.08 1.58 0.08; Ru(s) 1.32 -0.85 0.08"}, "run_times": ["a search for a fragment's poses with the learned potential PET-MAD (70 atoms): 147 s on 16 vCPUs (AMD EPYC).", "relaxations with a learned potential, and not DFT (70 atoms): 11 s on one shared H100.", "rev-vdW-DF2 relaxation of a slab, 4 runs (64 to 70 atoms): 29 to 81 s each on 16 vCPUs (AMD EPYC).", "rev-vdW-DF2 single point on a slab, with a search for lower electronic states, 3 runs (64 to 70 atoms): 16 to 310 s each on 16 vCPUs (AMD EPYC).", "r²SCAN+rVV10 single point on a slab, with a search for lower electronic states, 2 runs (64 to 70 atoms): 111 to 130 s each on 16 vCPUs (AMD EPYC).", "optB88-vdW single point on a slab, with a search for lower electronic states, 2 runs (64 to 70 atoms): 32 to 34 s each on 16 vCPUs (AMD EPYC).", "RPBE single point on a slab, with a search for lower electronic states, 2 runs (64 to 70 atoms): 24 to 30 s each on 16 vCPUs (AMD EPYC).", "rev-vdW-DF2 force constants of an adsorbate by finite differences in the DFT code (70 atoms): 365 s on 16 vCPUs (AMD EPYC)."]}